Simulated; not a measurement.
{"formula": "CdPdRh2O6", "space_group": "Cmmm", "property": "magnetic ground state among collinear orders", "method": {"name": "r²SCAN", "program": "dft", "known_error": "On oxides and halides that come out as metals without a U in our tests, it told rightly whether a magnet has a net moment or is an antiferromagnet in 25 of 44, and gave moments to 32 of 38 that have no magnetic order. Its competing phases and elements may have used any of our builds. Put on one zero, their energies agreed within 0.13 meV per atom in nine of ten, but about one magnetic run in fifty ended in another state."}, "notes": ["The moments are spins alone, and a site's is that within a sphere whose radius is about 0.4 of its atom's shortest bond. That holds only a third to three quarters of a 4d or 5d ion's spin.", "A label such as O1 counts that element's sites, in the structure's order.", "Without a U, r²SCAN can turn an insulating oxide or halide with moments into a metal.", "r²SCAN can give a metal moments that are too large, or that the real one lacks, and can choose the wrong order."], "caution": "Some of these results are doubtful; see the notes after them.", "values": {"magnetic_order": "ferromagnetic", "kind_of_order_is_decided_in_this_method": true, "net_moment_μB_per_formula_unit": 1.56, "magnetisation_T": 0.16, "site_moments_μB": {"Pd": -0.04, "Rh": 0.41, "O1": 0.17, "O2": 0.05}, "spin_polarisation_at_fermi_level_percent": -69, "list_of_orders": [{"order": "parallel spins", "energy_meV_per_magnetic_atom": 0}, {"order": "spins opposed in none of the Rh–Rh pairs at 3.10 Å, none at 3.58 Å and all at 5.12 Å", "energy_meV_per_magnetic_atom": 13.2}, {"order": "spins opposed in all of the Rh–Rh pairs at 3.10 Å, none at 3.58 Å and all at 5.12 Å (0.3 μB on Rh)", "energy_meV_per_magnetic_atom": 16.7}, {"order": "spins opposed in none of the Rh–Rh pairs at 3.10 Å, all at 3.58 Å and all at 5.12 Å (0.3 μB on Rh)", "energy_meV_per_magnetic_atom": 18.8}]}, "structure": {"cell": {"a": 7.169, "b": 10.239, "c": 3.105}, "sites": [["Cd", "2a", 0, 0, 0], ["Pd", "2b", 0.5, 0, 0], ["Rh", "4f", 0.25, 0.25, 0.5], ["O", "4j", 0, 0.17, 0.5], ["O", "8p", 0.2027, 0.3692, 0]], "relaxed_in": "r²SCAN", "starting_structure": "a calculated one from the Open Quantum Materials Database"}, "ground_state": {"method": "r²SCAN", "program": "dft", "energy_above_hull_meV_per_atom": 0}, "notes_on_the_results": {"notes": ["By their coarse meshes of k-points, the list's energies can be several meV off.", "The polarisation is averaged over about 0.1 eV, and is negative since it favours the minority spin.", "This is the lowest state found from 11 collinear starts. The list's distances and energies, per Rh, are from rougher runs with fewer k-points, on the structure relaxed from parallel spins. With the two compared states relaxed and with the full k-points, the best other state lies 12.4 meV per Rh higher. The list leaves out further states, from +18.9 up.", "The ground state leaves out spin–orbit coupling, which is strong on Rh, and can change or remove the moments, and with them the order and any gap."]}}